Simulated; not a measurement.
{"material": "amorphous Y₆₂Zr₂₃La₁₅ oxide", "family": "amorphous high-κ oxides", "design": {"base": "Y", "second": "La", "second_percent": 15, "third": "Zr", "third_percent": 23, "fourth": null, "fourth_percent": 0, "nitrogen": 0}, "nominal_atomic_percent": {"La": 5.74, "O": 61.76, "Y": 23.71, "Zr": 8.8}, "method": "One cell of this glass, which learned potentials quenched from the melt and DFT then relaxed. One cell's values scatter about the glass's. Springs kept the hot anions from pairing. So fast a quench leaves more disorder than a real glass has, and the composition may really crystallise or unmix. VASP then calculated the cells in r²SCAN+rVV10 at one k-point, without spin. A cell counts as relaxed if no force is over 0.15 eV/Å. A learned potential proposes how the ions follow a strain or a field, and directions in which it slides are pinned. That can leave one cell's modulus a fifth too high. The moduli are Voigt's averages, an upper bound. Neighbours are counted within 1.32 times the cation's usual distance to its three nearest anions, and their means are over the cations. The mean bond length averages each kind of bond's median. The formation energy is from the elements' crystals and molecules, whose runs had their own cutoff and k-meshes, with no correction. The electrons' responses are plain r²SCAN's. The spectrum is of independent electrons on a finer mesh, with the empty bands raised by HSE06's shift. Tauc's line is fitted where α is 30,000 to 200,000 per cm, and no gap is given where it ends well below the cells' lowest transitions. The index is at 633 nm, from ε∞ in a finite field, with that spectrum's dispersion.", "check_against_measurements": {"summary": "Against measurements on dense films and bulk glasses of oxides and oxynitrides, this method's mean error, and its root-mean-square error in a change, were: density 1% low and 5% (45 cases); Young's modulus 18% low and 21% (29 cases); index 1% high and 3% (34 cases); dielectric constant κ 3% low and 37% (76 cases); Tauc gap 13% low and 23% (31 cases, and 1 with no value). Over amorphous materials of all sorts, they were 1% high and 2% for 50 bond lengths, and 1% high and 13% for 53 coordination numbers. No formation energy or thermal conductivity was compared.", "properties": {"density": {"bar": "met", "least_change_taken_as_resolved": "12%"}, "Young's modulus": {"bar": "missed, with an error in a change of 21% (23% among films), against a bar of 11% and 64% for predicting no change", "least_change_taken_as_resolved": "26%"}, "refractive index": {"bar": "missed, with an error in a change of 4.1% among films, against a bar of 3.5% and 19% for predicting no change", "least_change_taken_as_resolved": "7%"}, "dielectric constant κ": {"bar": "missed, with an error in a change of 37% (45% among films), against a bar of 15% and 90% for predicting no change", "least_change_taken_as_resolved": "57%"}, "Tauc gap": {"bar": "missed, with an error in a change of 23%, against a bar of 9% and 39% for predicting no change", "least_change_taken_as_resolved": "26%"}, "mean bond length": {"bar": "missed, with an error in a change of 2.7% among films, against a bar of 2% and 22% for predicting no change", "least_change_taken_as_resolved": "4%"}, "mean coordination number": {"bar": "missed, with an error in a change of 13% (15% among films), against a bar of 10% and 69% for predicting no change", "least_change_taken_as_resolved": "17%"}}}, "atoms_in_the_cell": {"La": 6, "O": 63, "Y": 24, "Zr": 9}, "density_g_per_cm3": 5.225, "youngs_modulus_gpa": 125.415, "mean_coordination": 6.205, "mean_bond_length_angstrom": 2.279, "formation_energy_ev_per_atom": -3.759, "static_dielectric_constant": 18.112, "refractive_index": 2.015, "tauc_gap_ev": 5.25, "bulk_modulus_gpa": 110.001, "shear_modulus_gpa": 47.869, "electronic_dielectric_constant": 3.939, "hse06_gap_between_levels_at_gamma_ev": 4.846, "failures": [], "structure_from_the_learned_potential": {"cubic_cell_side_angstrom": 11.516, "positions_angstrom": {"La": [[11.398, 2.52, 10.089], [5.323, 4.417, 0.295], [5.002, 8.04, 10.739], [10.62, 8.391, 1.271], [8.424, 4.284, 2.727], [6.69, 0.819, 8.329]], "O": [[3.336, 8.716, 9.246], [4.016, 0.467, 8.937], [5.713, 2.948, 7.835], [6.38, 9.183, 1.04], [7.687, 10.503, 7.178], [2.362, 0.831, 6.585], [0.343, 3.587, 2.5], [10.321, 5.97, 2.95], [0.981, 6.965, 0.916], [1.016, 6.548, 8.936], [9.978, 9.06, 8.375], [5.067, 11.43, 3.497], [1.973, 1.189, 11.465], [3.889, 3.143, 10.301], [10.708, 0.951, 5.395], [10.429, 3.301, 8.02], [10.006, 6.777, 11.411], [6.911, 3.106, 1.422], [2.148, 1.094, 2.891], [6.754, 4.872, 6.104], [6.062, 0.749, 10.733], [4.237, 6.334, 5.241], [1.662, 5.983, 3.679], [11.268, 10.982, 2.419], [7.504, 6.259, 3.854], [9.784, 3.667, 4.784], [3.881, 3.175, 5.99], [2.521, 8.864, 2.167], [10.639, 6.012, 5.874], [1.611, 3.122, 8.492], [3.87, 5.412, 8.209], [4.45, 2.068, 1.176], [3.422, 4.748, 2.067], [4.794, 7.284, 1.751], [8.297, 11.249, 4.574], [0.5, 9.689, 11.186], [8.367, 6.024, 8.398], [11.154, 0.344, 8.236], [5.844, 7.201, 7.432], [6.127, 6.15, 10.308], [9.543, 3.927, 0.208], [7.966, 2.35, 6.595], [8.346, 0.23, 9.854], [1.173, 4.045, 11.35], [7.335, 0.4, 1.459], [10.6, 8.933, 5.601], [7.775, 8.096, 5.88], [6.713, 9.332, 9.749], [9.1, 9.972, 0.302], [8.7, 8.61, 2.731], [4.695, 2.791, 3.773], [4.461, 9.582, 6.462], [5.909, 8.494, 3.924], [5.536, 0.891, 6.004], [7.374, 5.913, 1.198], [3.17, 6.487, 11.224], [3.861, 10.698, 0.492], [10.301, 1.094, 11.316], [7.204, 3.67, 10.164], [1.737, 8.656, 7.039], [7.15, 2.566, 4.015], [9.451, 1.691, 2.88], [1.214, 3.369, 5.044]], "Y": [[2.321, 2.893, 1.374], [7.783, 8.332, 8.085], [6.047, 5.071, 8.379], [9.081, 11.02, 2.454], [1.611, 7.95, 10.397], [11.205, 5.147, 0.947], [3.527, 1.139, 4.737], [2.931, 10.438, 7.645], [3.581, 2.435, 8.008], [9.89, 10.638, 6.639], [2.362, 4.897, 9.649], [3.266, 4.558, 4.393], [8.21, 2.103, 11.381], [6.304, 10.3, 5.39], [3.593, 7.402, 7.218], [4.558, 9.593, 2.348], [8.36, 5.561, 10.634], [0.423, 2.074, 6.896], [0.066, 1.541, 3.411], [9.41, 7.528, 4.543], [10.356, 10.781, 10.04], [1.633, 10.899, 1.24], [9.12, 4.469, 6.898], [11.408, 7.663, 7.299]], "Zr": [[4.035, 0.936, 10.938], [6.924, 7.556, 2.273], [7.24, 10.586, 11.242], [5.918, 1.63, 2.489], [2.746, 6.76, 1.876], [6.212, 6.807, 5.411], [8.815, 1.691, 4.876], [0.033, 4.878, 4.288], [5.949, 2.918, 5.755]]}}, "structure_relaxed_by_dft": {"cubic_cell_side_angstrom": 11.508, "positions_angstrom": {"La": [[11.401, 2.505, 10.089], [5.318, 4.428, 0.288], [4.988, 8.053, 10.724], [10.607, 8.381, 1.263], [8.425, 4.28, 2.715], [6.664, 0.799, 8.319]], "O": [[3.319, 8.717, 9.243], [4.017, 0.463, 8.933], [5.71, 2.946, 7.834], [6.389, 9.18, 1.042], [7.674, 10.488, 7.169], [2.359, 0.843, 6.597], [0.341, 3.583, 2.496], [10.315, 5.961, 2.94], [0.981, 6.958, 0.924], [0.998, 6.537, 8.941], [9.964, 9.072, 8.377], [5.074, 11.421, 3.496], [1.974, 1.18, 11.452], [3.886, 3.156, 10.298], [10.698, 0.944, 5.395], [10.419, 3.288, 8.019], [10.021, 6.77, 11.377], [6.904, 3.101, 1.41], [2.149, 1.089, 2.885], [6.746, 4.865, 6.107], [6.066, 0.773, 10.719], [4.231, 6.335, 5.245], [1.665, 5.97, 3.672], [11.265, 10.961, 2.424], [7.496, 6.236, 3.85], [9.783, 3.653, 4.784], [3.871, 3.174, 5.988], [2.531, 8.86, 2.136], [10.636, 6.001, 5.869], [1.611, 3.129, 8.485], [3.866, 5.416, 8.199], [4.442, 2.059, 1.182], [3.43, 4.739, 2.063], [4.804, 7.271, 1.749], [8.299, 11.226, 4.573], [0.503, 9.687, 11.185], [8.37, 6.026, 8.374], [11.176, 0.347, 8.245], [5.837, 7.208, 7.43], [6.141, 6.173, 10.296], [9.55, 3.923, 0.187], [7.961, 2.335, 6.59], [8.348, 0.235, 9.842], [1.18, 4.041, 11.339], [7.319, 0.402, 1.457], [10.583, 8.918, 5.611], [7.772, 8.086, 5.877], [6.693, 9.344, 9.737], [9.086, 9.967, 0.299], [8.698, 8.601, 2.735], [4.689, 2.781, 3.782], [4.438, 9.59, 6.459], [5.909, 8.485, 3.922], [5.519, 0.888, 5.998], [7.385, 5.912, 1.186], [3.166, 6.487, 11.221], [3.88, 10.684, 0.478], [10.294, 1.086, 11.333], [7.196, 3.682, 10.139], [1.715, 8.652, 7.064], [7.141, 2.561, 4.008], [9.44, 1.687, 2.876], [1.213, 3.361, 5.037]], "Y": [[2.323, 2.886, 1.375], [7.762, 8.331, 8.083], [6.044, 5.071, 8.376], [9.074, 11.012, 2.442], [1.602, 7.947, 10.397], [11.21, 5.144, 0.941], [3.52, 1.126, 4.746], [2.901, 10.436, 7.659], [3.577, 2.434, 8.005], [9.874, 10.63, 6.635], [2.357, 4.899, 9.637], [3.275, 4.552, 4.39], [8.197, 2.113, 11.351], [6.297, 10.29, 5.378], [3.589, 7.414, 7.205], [4.565, 9.592, 2.349], [8.368, 5.566, 10.61], [0.425, 2.074, 6.891], [0.064, 1.538, 3.408], [9.404, 7.513, 4.544], [10.347, 10.768, 10.034], [1.636, 10.885, 1.245], [9.107, 4.45, 6.892], [11.378, 7.649, 7.313]], "Zr": [[4.034, 0.937, 10.932], [6.917, 7.542, 2.27], [7.228, 10.592, 11.232], [5.916, 1.631, 2.491], [2.755, 6.754, 1.879], [6.209, 6.8, 5.409], [8.802, 1.682, 4.868], [0.033, 4.87, 4.286], [5.939, 2.917, 5.753]]}}, "run_times": ["melt and quench on the learned potential PET-MAD-S 1.6 (with VASP's single points, to correct its pressure), 6 runs (102 atoms): 6,349 to 12,655 s each on 4 vCPUs (AMD EPYC).", "r²SCAN+rVV10 relaxation in VASP, 6 runs (102 atoms): 494 to 1,009 s each on 16 vCPUs (AMD EPYC, Intel Xeon).", "r²SCAN response to a field in VASP, 4 runs (102 atoms): 2,743 to 8,604 s each on 16 vCPUs (AMD EPYC).", "r²SCAN+rVV10 force constants in VASP, 4 runs (102 atoms): 638 to 1,366 s each on 16 vCPUs (AMD EPYC).", "r²SCAN+rVV10 elastic constants in VASP, 6 runs (102 atoms): 1,047 to 1,679 s each on 16 vCPUs (AMD EPYC, Intel Xeon).", "HSE06 levels in VASP, 4 runs (102 atoms): 499 to 644 s each on 16 vCPUs (AMD EPYC, Intel Xeon).", "r²SCAN optical spectrum in VASP, 4 runs (102 atoms): 863 to 1,651 s each on 16 vCPUs (AMD EPYC)."]}